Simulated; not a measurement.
{"formula": "K4NaCe3O8", "space_group": "R-3m", "property": "orbital make-up of the electronic states", "method": {"name": "r²SCAN+U (U = 1 eV on Ce), with Löwdin's projections of the states", "program": "dft", "known_error": "We haven't tested it with a U on an f shell, and without a U another choice of orbitals often changes a share by 10 to 60% of itself, and typically moves a centre by 0.1 eV, or by 0.3 for an early metal's d and 0.7 for a metal's p."}, "notes": ["The DFT code projects the states on free atoms' orbitals, made orthogonal by Löwdin's method, and our own script averages over energy, so counts and shares are approximate.", "A shell's centre is the mean energy of the middle 80% of its filled states, over all its element's atoms, and its marks are the means around their 10% and 90% points. Its count includes its share of the bonds, so a formally empty shell has one too.", "What a shell has below the lowest energy that is counted, as in the 2s bands of N, O and F, is left out, so its count can be short.", "Energies are from the Fermi level, and states are counted down to −12 eV, or −17 for K 3p. A shell may have gaps between its marks, so its centre is a mean and needn't be a level. Weight in a distant band can pull a mark far out, and the centre too.", "The U lowers the filled states of the shell that it acts on and raises the empty ones, so these figures depend on its size.", "Densities of states are of both spins, and are converged to about 5%, except beside narrow peaks and in dips. Those at the Fermi level are averaged over about 0.1 eV, so beside a steep edge they take in its tail.", "The empty d shell of K isn't projected on, though those of Ca, Sr and Ba are. So the other atoms' figures take in part of that weight, and can read up to about a fifth higher than they would beside one of those three.", "Most metals' empty p shells aren't projected on, so their neighbours' counts and shares take in part of that weight.", "The d shell of Ce is wide enough to take in part of the neighbours' states, so its weight in the filled states and at the Fermi level can be too high.", "These states are calculated without spin–orbit coupling, which would split Ce 4f.", "The remaining notes are on the crystal's structure and ground state.", "r²SCAN+U can choose the wrong magnetic order, or give one to a crystal that really has none."], "caution": "The crystal's structure or ground state is in some doubt; see the notes after the results.", "structure": {"cell": {"a": 7.13, "c": 18.503}, "sites": [["K", "3a", 0, 0, 0], ["K", "9e", 0.5, 0, 0], ["Na", "3b", 0, 0, 0.5], ["Ce", "9d", 0.5, 0, 0.5], ["O", "6c", 0, 0, 0.2321], ["O", "18h", 0.1527, 0.8473, 0.104]], "relaxed_in": "r²SCAN+U (U = 1 eV on Ce)", "starting_structure": "a calculated one from the Alexandria database"}, "values": {"filled_shells": {"K 3p": {"electrons_per_atom": 5.9, "centre_eV": -14.74, "lower_mark_eV": -15.1, "upper_mark_eV": -14.0}, "Ce 5d": {"electrons_per_atom": 1.4, "centre_eV": -4.13, "lower_mark_eV": -4.8, "upper_mark_eV": -3.1}, "Ce 4f": {"electrons_per_atom": 0.9, "centre_eV": -2.02, "lower_mark_eV": -3.6, "upper_mark_eV": 0.0}, "O 2p": {"electrons_per_atom": 4.9, "centre_eV": -3.43, "lower_mark_eV": -4.5, "upper_mark_eV": -2.6}}, "states_at_the_fermi_level_per_eV_per_atom": 0.68, "mean_states_per_eV_per_atom_in_ranges_from_the_fermi_level": {"−1.5 to 0 eV": 0.041, "−0.3 to 0 eV": 0.21, "0 to 0.3 eV": 0.42, "0 to 1.5 eV": 1.39}, "shares_at_the_fermi_level_percent": {"Ce 4f": 99}, "states_at_the_fermi_level_per_eV_per_atom_of_its_element": {"Ce 5d": 0.009, "Ce 4f": 3.58, "O 2p": 0.006}}, "ground_state": {"method": "r²SCAN+U", "program": "dft", "energy_above_hull_meV_per_atom": 23, "magnetic_order": "ferromagnetic", "kind_of_order_is_decided_in_this_method": false}, "notes_on_the_results": {"notes": ["Within 1.5 eV of the Fermi level the density of states, per eV and atom and averaged over about 0.1 eV, is highest (4.15) at +1.25 eV. Unaveraged, it is under 0.002, as in a gap or a very light band, from about −2.32 to −0.12 eV.", "The remaining notes are on the crystal's structure and ground state.", "The magnetic order is undecided, since the lowest states are too close to rank with confidence.", "The electrons with a U may settle in several states, and this is the lowest that a search found in this cell.", "The ground state's Fermi level lies less than 0.1 eV above a gap of about 2.3 eV, with 1 electron between them for every 16 atoms, and about 0.1 eV below a gap of about 0.7 eV, with 2 holes between them for every 16 atoms.", "The crystal comes out as a metal with its U, which suits insulators: a U favours moments, and an order of charges or orbitals that would open a gap can be missed."]}, "run_times": {"this_property": ["r²SCAN+U single point with density of states (16 atoms, 6×6×6 k-mesh, 11×11×11 k-mesh for the density of states, spin-polarised): 77 s on 16 vCPUs (Intel Xeon)."]}}